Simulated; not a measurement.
{"formula": "LaYCo2O6", "space_group": "Pmc2_1", "property": "spin–orbit splittings at the band edges", "method": {"name": "r²SCAN with spin–orbit coupling", "program": "dft", "known_error": "In our tests on 11 semiconductors with no atom heavier than tellurium, r²SCAN's split-off energies were typically 5% under the measured ones (in Carrier and Wei, arXiv:cond-mat/0403409), while its gaps are usually too narrow, and its spin splittings have had only one test against measurement (Sakano et al., arXiv:1205.3005)."}, "notes": ["The bands, and so the gap, were made self-consistent with spin–orbit coupling, with no atom moved.", "The remaining notes are on the crystal's structure and ground state.", "In a compound of low-spin Fe, Co or Ni without moments, the gap in r²SCAN+U can be too wide as well as too narrow."], "values": {"r²SCAN_gap_without_the_coupling_eV": 0.88, "r²SCAN_gap_with_the_coupling_eV": 0.88, "valence_top_at": "Γ", "conduction_bottom_at": "Γ", "valence_spin_splitting_meV": 0, "valence_spin_splitting_coefficient_α_eV_Å": "under 0.05", "conduction_spin_splitting_meV": 2, "conduction_spin_splitting_coefficient_α_eV_Å": "under 0.05"}, "structure": {"cell": {"a": 7.542, "b": 5.286, "c": 5.366}, "sites": [["La", "2a", 0, 0.2429, 0], ["Y", "2b", 0.5, 0.2622, 0.0927], ["Co", "4c", 0.2578, 0.2476, 0.5378], ["O", "2a", 0, 0.3101, 0.5401], ["O", "2b", 0.5, 0.1598, 0.5126], ["O", "4c", 0.2227, 0.0449, 0.2428], ["O", "4c", 0.3026, 0.4593, 0.8261]], "relaxed_in": "r²SCAN+U (U = 2.3 eV on Co)", "starting_structure": "a guess, made by putting other elements into another crystal's structure, and relaxing or resizing it with learned potentials"}, "ground_state": {"method": "r²SCAN+U", "program": "dft", "energy_above_hull_meV_per_atom": 27, "magnetic_order": "none"}, "notes_on_the_results": {"notes": ["Without the coupling, the conduction edge at Γ has three levels within 49 meV. With it, the second pair of levels there lies 33 meV higher than the first, and the third 50 meV higher. The closest fit to one threefold level has a split-off energy of 7.9 meV. That doesn't count as a value, since they may be unrelated f levels of La.", "Without the coupling, the valence edge isn't a threefold level that lies clear of the other bands, so it gets no split-off energy.", "Spins at the valence edge: the band's two branches lie within 1 meV of each other. Near Γ they have no splitting that is linear in k, or one with a coefficient under 0.05 eV Å. The fit gives about 0.033, which is too small to be resolved here.", "Spins at the conduction edge: the band's two branches lie 2.0 meV apart. The edge lies 0.139 Å⁻¹ from Γ, where time reversal makes them meet, and under 1 meV lower than the band there. Near Γ they have no splitting that is linear in k, or one with a coefficient under 0.05 eV Å. The fit gives about 0.016, which is too small to be resolved here.", "The remaining notes are on the crystal's structure and ground state.", "Another structure of this formula, one built by analogy with a form of LaNdCo₂O₆, in space group Pmc2_1, which starts out like the crystal and relaxes to a lower minimum, lies 8 meV per atom below the crystal."]}, "run_times": {"this_property": ["r²SCAN single point, 2 runs (20 atoms): 18 s (54 k-points) and 40 s (200 k-points) on 4 vCPUs (AMD EPYC).", "r²SCAN single point with band energies, 2 runs (20 atoms, 96 k-points): 18 s (bands at 126 k-points) and 20 s (bands at 40 k-points) on 16 vCPUs (AMD EPYC).", "r²SCAN+SOC single point with band energies (20 atoms, 72 k-points, with a search for the band edges over many further k-points): 48 s on 16 vCPUs (AMD EPYC).", "Together these used 27 vCPU-minutes."]}}